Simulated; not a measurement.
{"formula": "CsAgNpS3", "space_group": "Cmcm", "property": "magnetic ordering temperature, exchange couplings and magnons", "method": {"name": "r²SCAN+rVV10 fit to collinear orders' energies, with a classical Monte Carlo", "program": "The DFT code and UppASD 6.0.2", "known_error": "Our tests had too few crystals with such spins to give its error."}, "notes": ["These values belong to the calculated collinear order, which may well not be the real one, and another order would have others.", "The couplings are from the energies of collinear orders, with the relaxed crystal held. 12 runs were made, in cells of up to 24 atoms. The k-meshes have 32 to 81 points.", "The Curie–Weiss temperature is much rougher than an ordering temperature, and can have the wrong sign where couplings compete.", "With the same couplings, quantum spins S would have mean-field and Curie–Weiss temperatures (S + 1)/S times as large as these classical ones.", "The remaining notes are on the crystal's structure and ground state.", "A partly filled 5f shell has several states in r²SCAN, and a calculation can end in one that is up to 0.1 eV per atom above the lowest, with another gap and another ranking of the magnetic orders.", "The ground state's moments on neptunium are the spins alone, without the orbital moments that spin–orbit coupling brings. The real moments on neptunium, and their order, may be quite different, or they may vanish.", "r²SCAN puts the filled 5f levels of neptunium too high and the empty ones too low, so the real gap may be much wider than r²SCAN's.", "r²SCAN+rVV10 can choose the wrong magnetic order, or give one to a crystal that really has none."], "caution": "Some of these results are doubtful; see the notes after them.", "structure": {"cell": {"a": 4.102, "b": 15.105, "c": 10.474}, "sites": [["Cs", "4c", 0, 0.2589, 0.25], ["Ag", "4c", 0, 0.5447, 0.25], ["Np", "4a", 0, 0, 0], ["S", "4c", 0, 0.9456, 0.25], ["S", "8f", 0, 0.383, 0.5382]], "relaxed_in": "r²SCAN+rVV10", "starting_structure": "a measured one from the Crystallography Open Database"}, "values": {"curie_temperature_K": null}, "ground_state": {"method": "r²SCAN+rVV10", "program": "dft", "energy_above_hull_meV_per_atom": 0, "magnetic_order": "ferromagnetic", "kind_of_order_is_decided_in_this_method": false}, "notes_on_the_results": {"notes": ["Because of the f moments of Np, none of the figures below is given as a value.", "They are fitted to E = −Σ J e·e over pairs of unit vectors, so a positive J favours parallel spins. There are 4 couplings, out to 7.8 Å, which take in those of longer bonds. Of the couplings, 1 is too small to tell from none, and taken as none. The fit misses the energies by 0.02 meV per spin, where those energies span 17 meV per spin. The spins are Np 3.0 μB, by the orders' net moments. Spin–orbit coupling is left out, and the functional describes the f moments of Np badly, so what follows may be far from the truth.", "The chief couplings in meV, each with the first atom's number of such neighbours: Np–Np +5.08 (2 at 4.10 Å), +3.47 (2 at 5.24 Å), +0.52 (4 at 6.65 Å).", "All of one atom's couplings add up to: Np +19.2 meV.", "In the model this order is stable against every small turn, so no spiral, canting or other order lies lower.", "In a classical Monte Carlo (UppASD) it orders at 33 K, against 74 K in mean field. In one direction its order has next to no stiffness, since its layers or chains are hardly coupled or since couplings cancel, and a lone layer or chain of such spins never quite orders. So the Monte Carlo's figure is only an estimate: the temperature at which the order spreads across the finite sample that was simulated, or across one of its layers. Whether and where the real crystal orders would depend on its anisotropy and on quantum fluctuations, which are left out. The Curie–Weiss temperature is +74 K.", "Magnons, by UppASD's linear spin-wave theory without anisotropy: their band is 23 meV wide, and some spins twist almost freely, at least in one direction, so no stiffness is given for the long waves.", "The remaining notes are on the crystal's structure and ground state.", "The magnetic order is undecided, since the lowest states are too close to rank with confidence."]}, "run_times": {"this_property": ["r²SCAN+rVV10 single point, 12 runs (spin-polarised): from 40 s (12 atoms, 81 k-points) to 5.8 min (24 atoms, 40 k-points) on 16 vCPUs (AMD EPYC), summing to 28 min.", "UppASD, classical Heisenberg Monte Carlo temperature scan with the model's ground state and spin waves (2 spins and 8 couplings per cell, supercells of some thousands of spins): 18 s on 16 vCPUs (AMD EPYC).", "Together these used 7.4 vCPU-hours."]}}